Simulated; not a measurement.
{"formula": "Pd3AgAu2", "space_group": "Cmmm", "property": "Bader charges", "method": {"name": "r²SCAN, with Bader's analysis of the density", "program": "our DFT code", "known_error": "In our tests on over 100 crystals, our DFT code's and VASP's mean charges of an element differed by 0.01 e in the median, and by about 0.3 e at most, in perchlorates, where our DFT code's match a calculation with all the electrons."}, "notes": ["Sites are numbered by element in the order of the structure's list, and are given only where an element's atoms differ by 0.05 e or more.", "A Bader charge is not an oxidation state: in a salt it's usually smaller, and in an alloy it also counts how the atoms share the space.", "Our own script averages the atoms' charges, and gives any maximum of the density on a bond between two like atoms of a non-metal or metalloid to those atoms.", "Electrons between the atoms, as in an electride, count as an atom's unless the density has a maximum there.", "The values leave out spin–orbit coupling."], "structure": {"cell": {"a": 4.009, "b": 12.002, "c": 8.029}, "sites": [["Pd", "4k", 0, 0, 0.2492], ["Pd", "8n", 0, 0.3336, 0.2492], ["Ag", "4i", 0, 0.1671, 0], ["Au", "2b", 0.5, 0, 0], ["Au", "2c", 0.5, 0, 0.5], ["Au", "4j", 0, 0.1669, 0.5]], "relaxed_in": "r²SCAN", "starting_structure": "a calculated one from the Alexandria database"}, "values": {"mean_charges_e": {"Pd": 0.01, "Ag": 0.18, "Au": -0.1}, "charges_of_unlike_sites_e": {"Au1": -0.19, "Au2": -0.07, "Au3": -0.07}, "mean_basin_volumes_Å3": {"Pd": 15.5, "Ag": 15.2, "Au": 17.4}}, "ground_state": {"method": "r²SCAN", "program": "our DFT code", "energy_above_hull_meV_per_atom": 18, "magnetic_order": "none"}, "run_times": {"this_property": ["Our DFT code, r²SCAN single point with Bader charges (12 atoms, 432 k-points): 33 s on 4 vCPUs (AMD EPYC)."]}}